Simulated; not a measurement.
{"formula": "Cu4Zr7S16", "space_group": "R3m", "property": "self-trapping of a carrier as a small polaron", "of": {"carrier": "electron"}, "method": {"name": "r²SCAN supercell at one k-point, searched from several distortions in PBEsol, with the carrier's self-interaction avoided by taking its energy from an orbital of the distorted, neutral cell and its forces from a run with a twentieth of it", "program": "VASP 6.6.1, with our DFT code for the permittivities", "known_error": "In 34 cases in oxides and halides, of which only three were free holes, it agreed with measurement on whether a carrier traps itself."}, "notes": ["Only a few of the crystal's bonds and sites were distorted, so a trap elsewhere isn't ruled out.", "The remaining notes are on the crystal's structure and ground state.", "r²SCAN puts Cu's and Ag's filled d levels too high, so such a compound's gap is typically 0.6 to 1.1 eV too narrow, and can close."], "structure": {"cell": {"a": 7.424, "c": 35.788}, "sites": [["Cu", "3a", 0, 0, 0], ["Cu", "3a", 0, 0, 0.119], ["Cu", "3a", 0, 0, 0.2866], ["Cu", "3a", 0, 0, 0.6202], ["Zr", "3a", 0, 0, 0.8099], ["Zr", "9b", 0.1616, 0.8384, 0.3891], ["Zr", "9b", 0.1676, 0.8324, 0.8931], ["S", "3a", 0, 0, 0.1845], ["S", "3a", 0, 0, 0.4304], ["S", "3a", 0, 0, 0.6838], ["S", "3a", 0, 0, 0.9341], ["S", "9b", 0.1612, 0.8388, 0.7658], ["S", "9b", 0.1678, 0.8322, 0.2642], ["S", "9b", 0.1694, 0.8306, 0.0176], ["S", "9b", 0.1743, 0.8257, 0.5178]], "relaxed_in": "r²SCAN", "starting_structure": "a guess, made by putting other elements into another crystal's structure, and relaxing or resizing it with learned potentials"}, "values": {"trapping_energy_eV": 0.0}, "ground_state": {"method": "r²SCAN", "program": "our DFT code", "energy_above_hull_meV_per_atom": 0, "magnetic_order": "none"}, "notes_on_the_results": {"notes": ["The supercell has 81 atoms, and its images lie 12.7 Å apart. In that cell, at one mean-value k-point, away from Γ, VASP relaxed five starting distortions with PBEsol, in which none bound the electron, and then the likeliest of them with r²SCAN. In r²SCAN, at that k-point, the undistorted cell's lowest empty orbital is 68% on Zr, 16% on S and 16% on Cu, counting only what lies within spheres about the atoms, which would miss much of it if it is s-like.", "No self-trapped electron was found. From the likeliest starting structure it spread too far to count as localised in both functionals, even when the forces that it exerts on the atoms were artificially increased. So the trapping energy is given as 0. A large polaron, wider than the cell, isn't ruled out.", "A starting distortion around a single atom was calculated for Zr and Cu, and for no other element. A lower state may have been missed, since the starting structures covered two of the three sites of Zr and two of the four sites of Cu."]}, "run_times": {"this_property": ["Our DFT code, r²SCAN single point (27 atoms, 25 k-points): 12 s on 4 vCPUs (AMD EPYC).", "Our DFT code, r²SCAN DFPT permittivity and Born charges with their ground state (27 atoms, 25 k-points): 15 min on 16 vCPUs (AMD EPYC).", "Our DFT code, r²SCAN DFPT Γ-point phonons with their ground state (27 atoms, 25 k-points): 4.1 h on 16 vCPUs (Intel Xeon)."]}}